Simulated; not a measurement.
{"material": "Ag(111) on Al₂O₃(100) (β-gallia structure)", "family": "metal films on oxides and halides", "design": {"metal": "Ag(111)", "substrate": "theta-Al2O3(100)"}, "interface": "Ag(111) on Al₂O₃(100) (β-gallia structure)", "metal_structure": "fcc", "model": "A clean film on a clean face, at 0 K. It is strained to a common cell with at least six of its atoms to a layer, and never to a smaller one or a multiple of that, even where the two lattices match, so it usually meets the face at many different sites. The work of adhesion is the work to part them, or twice the metal's surface energy if that is less. The contact angle follows from it by the Young–Dupré equation.", "method": "r²SCAN+rVV10 with PAW at 450 eV, in the DFT code. The learned potential PET-MAD searched for the face's reconstruction and the film's placing, and DFT relaxed the lowest that it found, with the ceramic's lower half held and the film's outer layers rigid. There is no dipole correction. Each material's crystal and surface energy, and an insulator's band edges, were calculated once beforehand, and aren't among this design's timed runs.", "check_against_measurements": {"summary": "The work of adhesion was compared with published wetting, mostly read at second hand (Harding 1970, Ogino 1973, Li 1992, Gladkikh 2015, and others). Nearly all is of liquid drops, whose works were divided by 0.78, the median ratio of the liquids' measured tensions to the calculated surface energies. On 46 pairs, changes were 0.73 J/m² off, against 0.84 for predicting none, but changes of substrate alone were no better than predicting none, and Fe, Co and Ni on silica came out about 1 J/m² too low. So the least change is supported only for a change of metal. A single contact angle, fitted to all pairs, does better, at 0.60. Pairs that reacted in the laboratory were left out, though some are allowed here, such as Ti on MgO. The angle was not scored, and the height and the barrier are unchecked. Three pairs that were found later, on Y₂O₃ and BaTiO₃, were missed by 0.4 to 0.6 J/m², and leave those figures nearly as they are. Only 16 of the listed crystals were compared, so the rest are unchecked, as are films of Sb, Bi and compounds.", "properties": {"work of adhesion": {"bar": "missed, with an error in a change of 0.73 J/m² where at most 0.45 was allowed, and 73% of signs right where 80% were needed", "least_change_taken_as_resolved": "0.8 J/m²"}}, "failed": {"a work of adhesion's change between two substrates": "an error in a change of 0.68 J/m², against a bar of 0.45 and 0.60 for predicting no change"}}, "known_limit": "The work to part is the strained film's, while the metal's surface energy is the unstrained one. The contact angle, the cap on the work of adhesion and any interface energy therefore mix the two, and may be biased where the strain changes the film's area by over 5%, as it does in this cell. The size of that bias wasn't calculated.", "work_of_adhesion_J_per_m2": 0.51, "work_to_part_J_per_m2": 0.51, "work_to_part_before_sides_relax_J_per_m2": 0.52, "work_to_part_by_PET_MAD_J_per_m2": 0.16, "contact_angle_degrees": 126, "metal_surface_energy_J_per_m2": 1.24, "ceramic_surface_energy_mean_of_both_faces_J_per_m2": 1.01, "first_layer_above_highest_ceramic_atom_angstrom": 2.89, "first_layer_to_nearest_ceramic_atom": {"Ag–O": {"least_angstrom": 2.91, "mean_angstrom": 3.11}, "Ag–Al": {"least_angstrom": 3.22, "mean_angstrom": 3.55}}, "in_the_top_angstrom_of_a_cell_of_the_bare_face": "2 O and 2 Al", "area_angstrom2": 81.5, "film_principal_strains": [-0.0264, -0.03], "angle_as_laid_between_film_shortest_in_plane_bond_and_face_shortest_repeat_degrees": 30.1, "k_mesh": [5, 2, 1], "electron_barrier_with_HSE06_edges_eV": 2.66, "ceramic_HSE06_gap_on_its_mesh_eV": 6.62, "barrier_range_over_the_middle_atoms_eV": 0.23, "barrier_definition": "The bulk's HSE06 conduction edge, lined up on the electrostatic potential at the slab's middle atoms, less the slab's r²SCAN+rVV10 Fermi level. The range is the span of those atoms' line-ups. That span is between single sites of a thin, relaxed slab, and isn't the mean's error. In 173 test designs the innermost atoms alone moved the mean by at most about 0.25 eV.", "bulk_HSE06_and_r2SCAN_edges_seconds_on_16_CPUs": 48, "crystals": ["Al₂O₃ is indexed in C2/m, with a = 11.780 Å, b = 2.905 Å, c = 5.611 Å, β = 104.1°, as DFT relaxed it. It started from the Crystallography Open Database's entry 1200005, which PET-MAD relaxed first."], "structure_relaxed_by_PET_MAD": {"cell_angstrom": [[0.0, 5.611, 0.0], [-14.524, 0.0, 0.0], [0.0, 0.0, 30.941]], "elements": ["O", "O", "O", "O", "O", "O", "O", "O", "O", "O", "Al", "Al", "Al", "Al", "Al", "Al", "Al", "Al", "Al", "Al", "O", "O", "O", "O", "O", "O", "O", "O", "O", "O", "Al", "Al", "Al", "Al", "Al", "Al", "Al", "Al", "Al", "Al", "O", "O", "O", "O", "O", "O", "O", "O", "O", "O", "O", "O", "O", "O", "O", "O", "O", "O", "O", "O", "Al", "Al", "Al", "Al", "Al", "Al", "Al", "Al", "Al", "Al", "O", "O", "O", "O", "O", "O", "O", "O", "O", "O", "Al", "Al", "Al", "Al", "Al", "Al", "Al", "Al", "Al", "Al", "O", "O", "O", "O", "O", "O", "O", "O", "O", "O", "Ag", "Ag", "Ag", "Ag", "Ag", "Ag", "Ag", "Ag", "Ag", "Ag", "Ag", "Ag", "Ag", "Ag", "Ag", "Ag", "Ag", "Ag", "Ag", "Ag", "Ag", "Ag", "Ag", "Ag", "Ag", "Ag", "Ag", "Ag", "Ag", "Ag", "Ag", "Ag", "Ag", "Ag", "Ag", "Ag", "Ag", "Ag", "Ag", "Ag", "Ag", "Ag", "Ag", "Ag", "Ag", "Ag", "Ag", "Ag"], "positions_angstrom": [[-11.619, 2.686, 5.5], [-8.714, 2.686, 5.5], [-5.81, 2.686, 5.5], [-2.905, 2.686, 5.5], [0.0, 2.686, 5.5], [-11.619, 0.238, 5.529], [-8.714, 0.238, 5.529], [-5.81, 0.238, 5.529], [-2.905, 0.238, 5.529], [0.0, 0.238, 5.529], [-10.167, 1.467, 5.748], [-7.262, 1.467, 5.748], [-4.357, 1.467, 5.748], [-1.452, 1.467, 5.748], [-13.072, 1.467, 5.748], [-11.62, 4.261, 6.349], [-8.715, 4.261, 6.349], [-5.81, 4.261, 6.349], [-2.905, 4.261, 6.349], [-0.0, 4.261, 6.349], [-10.167, 4.24, 7.364], [-7.262, 4.24, 7.364], [-4.357, 4.24, 7.364], [-1.453, 4.24, 7.364], [-13.072, 4.24, 7.364], [-10.167, 1.496, 7.562], [-7.262, 1.496, 7.562], [-4.357, 1.496, 7.562], [-1.453, 1.496, 7.562], [-13.072, 1.496, 7.562], [-11.62, 1.459, 8.522], [-8.715, 1.459, 8.522], [-5.81, 1.459, 8.522], [-2.905, 1.459, 8.522], [-0.0, 1.459, 8.522], [-10.167, 4.338, 9.262], [-7.262, 4.338, 9.262], [-4.357, 4.338, 9.262], [-1.452, 4.338, 9.262], [-13.072, 4.338, 9.262], [-11.619, 5.516, 9.298], [-8.714, 5.516, 9.298], [-5.81, 5.516, 9.298], [-2.905, 5.516, 9.298], [0.0, 5.516, 9.298], [-11.619, 2.982, 9.436], [-8.714, 2.982, 9.436], [-5.81, 2.982, 9.436], [-2.905, 2.982, 9.436], [0.0, 2.982, 9.436], [-10.167, 4.166, 11.203], [-7.26, 4.166, 11.203], [-4.355, 4.166, 11.205], [-1.452, 4.167, 11.205], [-13.073, 4.166, 11.204], [-10.166, 1.656, 11.324], [-7.26, 1.656, 11.324], [-4.355, 1.657, 11.327], [-1.452, 1.657, 11.327], [-13.073, 1.656, 11.326], [-11.619, 2.827, 11.372], [-8.714, 2.827, 11.373], [-5.809, 2.827, 11.372], [-2.904, 2.828, 11.373], [0.0, 2.828, 11.373], [-10.164, 0.094, 12.091], [-7.259, 0.094, 12.09], [-4.354, 0.094, 12.093], [-1.45, 0.094, 12.092], [-13.07, 0.094, 12.092], [-11.618, 0.056, 13.072], [-8.711, 0.058, 13.071], [-5.807, 0.056, 13.074], [-2.902, 0.058, 13.077], [0.0, 0.058, 13.076], [-11.62, 2.918, 13.283], [-8.713, 2.919, 13.283], [-5.808, 2.919, 13.284], [-2.902, 2.921, 13.287], [-0.002, 2.921, 13.287], [-10.166, 2.897, 14.278], [-7.261, 2.897, 14.28], [-4.356, 2.898, 14.28], [-1.452, 2.901, 14.286], [-13.071, 2.897, 14.279], [-11.617, 0.083, 14.89], [-8.713, 0.08, 14.889], [-5.809, 0.083, 14.891], [-2.904, 0.084, 14.894], [0.003, 0.083, 14.894], [-10.167, 1.313, 15.113], [-7.259, 1.313, 15.117], [-4.357, 1.312, 15.118], [-1.453, 1.318, 15.126], [-13.071, 1.312, 15.116], [-10.165, 4.47, 15.14], [-7.258, 4.469, 15.145], [-4.354, 4.467, 15.147], [-1.451, 4.474, 15.155], [-13.071, 4.468, 15.144], [-8.814, 3.48, 18.206], [-8.81, 6.281, 18.256], [-11.228, 4.87, 18.238], [-13.638, 3.478, 18.18], [-11.222, 7.669, 18.192], [-13.646, 6.285, 18.222], [-16.063, 4.859, 18.172], [-18.496, 3.481, 18.161], [-16.067, 7.666, 18.132], [-18.492, 6.287, 18.204], [-6.391, 4.866, 18.218], [-6.397, 7.671, 18.182], [-7.19, 3.465, 20.652], [-7.185, 6.274, 20.664], [-9.611, 4.87, 20.674], [-12.038, 3.465, 20.651], [-9.615, 7.682, 20.663], [-12.035, 6.275, 20.664], [-14.458, 4.87, 20.646], [-16.876, 3.463, 20.619], [-14.462, 7.681, 20.637], [-16.872, 6.272, 20.633], [-19.291, 4.87, 20.649], [-19.294, 7.681, 20.641], [-5.573, 3.466, 23.088], [-5.573, 6.272, 23.088], [-7.993, 4.869, 23.088], [-10.414, 3.466, 23.088], [-7.993, 7.675, 23.088], [-10.414, 6.272, 23.088], [-12.835, 4.869, 23.088], [-15.255, 3.466, 23.088], [-12.835, 7.675, 23.088], [-15.255, 6.272, 23.088], [-17.676, 4.869, 23.088], [-17.676, 7.675, 23.088], [-8.8, 3.466, 25.441], [-8.8, 6.272, 25.441], [-11.221, 4.869, 25.441], [-13.642, 3.466, 25.441], [-11.221, 7.675, 25.441], [-13.642, 6.272, 25.441], [-16.062, 4.869, 25.441], [-18.483, 3.466, 25.441], [-16.062, 7.675, 25.441], [-18.483, 6.272, 25.441], [-6.38, 4.869, 25.441], [-6.38, 7.675, 25.441]]}, "structure_relaxed_by_DFT": {"cell_angstrom": [[0.0, 5.611, 0.0], [-14.524, 0.0, 0.0], [0.0, 0.0, 30.941]], "elements": ["O", "O", "O", "O", "O", "O", "O", "O", "O", "O", "Al", "Al", "Al", "Al", "Al", "Al", "Al", "Al", "Al", "Al", "O", "O", "O", "O", "O", "O", "O", "O", "O", "O", "Al", "Al", "Al", "Al", "Al", "Al", "Al", "Al", "Al", "Al", "O", "O", "O", "O", "O", "O", "O", "O", "O", "O", "O", "O", "O", "O", "O", "O", "O", "O", "O", "O", "Al", "Al", "Al", "Al", "Al", "Al", "Al", "Al", "Al", "Al", "O", "O", "O", "O", "O", "O", "O", "O", "O", "O", "Al", "Al", "Al", "Al", "Al", "Al", "Al", "Al", "Al", "Al", "O", "O", "O", "O", "O", "O", "O", "O", "O", "O", "Ag", "Ag", "Ag", "Ag", "Ag", "Ag", "Ag", "Ag", "Ag", "Ag", "Ag", "Ag", "Ag", "Ag", "Ag", "Ag", "Ag", "Ag", "Ag", "Ag", "Ag", "Ag", "Ag", "Ag", "Ag", "Ag", "Ag", "Ag", "Ag", "Ag", "Ag", "Ag", "Ag", "Ag", "Ag", "Ag", "Ag", "Ag", "Ag", "Ag", "Ag", "Ag", "Ag", "Ag", "Ag", "Ag", "Ag", "Ag"], "positions_angstrom": [[-11.619, 2.686, 5.5], [-8.714, 2.686, 5.5], [-5.81, 2.686, 5.5], [-2.905, 2.686, 5.5], [0.0, 2.686, 5.5], [-11.619, 0.238, 5.529], [-8.714, 0.238, 5.529], [-5.81, 0.238, 5.529], [-2.905, 0.238, 5.529], [0.0, 0.238, 5.529], [-10.167, 1.467, 5.748], [-7.262, 1.467, 5.748], [-4.357, 1.467, 5.748], [-1.452, 1.467, 5.748], [-13.072, 1.467, 5.748], [-11.62, 4.261, 6.349], [-8.715, 4.261, 6.349], [-5.81, 4.261, 6.349], [-2.905, 4.261, 6.349], [-0.0, 4.261, 6.349], [-10.167, 4.24, 7.364], [-7.262, 4.24, 7.364], [-4.357, 4.24, 7.364], [-1.453, 4.24, 7.364], [-13.072, 4.24, 7.364], [-10.167, 1.496, 7.562], [-7.262, 1.496, 7.562], [-4.357, 1.496, 7.562], [-1.453, 1.496, 7.562], [-13.072, 1.496, 7.562], [-11.62, 1.459, 8.522], [-8.715, 1.459, 8.522], [-5.81, 1.459, 8.522], [-2.905, 1.459, 8.522], [-0.0, 1.459, 8.522], [-10.167, 4.338, 9.262], [-7.262, 4.338, 9.262], [-4.357, 4.338, 9.262], [-1.452, 4.338, 9.262], [-13.072, 4.338, 9.262], [-11.619, 5.516, 9.298], [-8.714, 5.516, 9.298], [-5.81, 5.516, 9.298], [-2.905, 5.516, 9.298], [0.0, 5.516, 9.298], [-11.619, 2.982, 9.436], [-8.714, 2.982, 9.436], [-5.81, 2.982, 9.436], [-2.905, 2.982, 9.436], [0.0, 2.982, 9.436], [-10.167, 4.164, 11.196], [-7.262, 4.164, 11.196], [-4.357, 4.164, 11.195], [-1.453, 4.164, 11.195], [-13.073, 4.164, 11.195], [-10.167, 1.65, 11.315], [-7.262, 1.65, 11.315], [-4.357, 1.65, 11.313], [-1.453, 1.65, 11.312], [-13.073, 1.65, 11.314], [-11.62, 2.821, 11.38], [-8.715, 2.821, 11.381], [-5.81, 2.821, 11.38], [-2.906, 2.821, 11.379], [-0.0, 2.821, 11.379], [-10.167, 0.092, 12.099], [-7.262, 0.092, 12.099], [-4.356, 0.091, 12.096], [-1.452, 0.092, 12.094], [-13.072, 0.091, 12.097], [-11.621, 0.056, 13.068], [-8.714, 0.058, 13.07], [-5.808, 0.056, 13.068], [-2.903, 0.057, 13.068], [-0.002, 0.057, 13.068], [-11.622, 2.916, 13.264], [-8.715, 2.919, 13.265], [-5.81, 2.916, 13.265], [-2.906, 2.916, 13.263], [-0.002, 2.917, 13.263], [-10.169, 2.9, 14.269], [-7.263, 2.9, 14.27], [-4.358, 2.895, 14.268], [-1.454, 2.899, 14.266], [-13.074, 2.896, 14.268], [-11.621, 0.083, 14.894], [-8.715, 0.086, 14.897], [-5.809, 0.083, 14.894], [-2.905, 0.083, 14.893], [-0.0, 0.083, 14.894], [-10.171, 1.317, 15.09], [-7.258, 1.318, 15.092], [-4.354, 1.31, 15.092], [-1.454, 1.32, 15.096], [-13.076, 1.311, 15.09], [-10.169, 4.47, 15.118], [-7.26, 4.472, 15.118], [-4.354, 4.464, 15.12], [-1.454, 4.472, 15.12], [-13.077, 4.465, 15.119], [-8.814, 3.474, 18.023], [-8.812, 6.28, 18.062], [-11.22, 4.859, 18.037], [-13.644, 3.477, 17.997], [-11.223, 7.663, 18.009], [-13.636, 6.281, 18.023], [-16.068, 4.869, 18.002], [-18.5, 3.481, 17.987], [-16.071, 7.665, 17.967], [-18.505, 6.283, 18.013], [-6.404, 4.861, 18.024], [-6.4, 7.665, 18.0], [-7.187, 3.463, 20.423], [-7.184, 6.272, 20.439], [-9.609, 4.867, 20.444], [-12.034, 3.462, 20.421], [-9.612, 7.679, 20.435], [-12.031, 6.272, 20.434], [-14.453, 4.87, 20.421], [-16.872, 3.464, 20.399], [-14.456, 7.678, 20.41], [-16.872, 6.273, 20.413], [-19.291, 4.869, 20.423], [-19.292, 7.679, 20.413], [-5.573, 3.466, 22.813], [-5.573, 6.272, 22.813], [-7.994, 4.869, 22.813], [-10.415, 3.466, 22.813], [-7.994, 7.675, 22.813], [-10.415, 6.272, 22.813], [-12.836, 4.869, 22.813], [-15.256, 3.466, 22.813], [-12.836, 7.675, 22.813], [-15.256, 6.272, 22.813], [-17.677, 4.869, 22.813], [-17.677, 7.675, 22.813], [-8.801, 3.466, 25.166], [-8.801, 6.272, 25.166], [-11.222, 4.869, 25.166], [-13.642, 3.466, 25.166], [-11.222, 7.675, 25.166], [-13.642, 6.272, 25.166], [-16.063, 4.869, 25.166], [-18.484, 3.466, 25.166], [-16.063, 7.675, 25.166], [-18.484, 6.272, 25.166], [-6.38, 4.869, 25.166], [-6.38, 7.675, 25.166]]}, "run_times": ["search of a film's placings with PET-MAD (148 atoms): 84 s on 16 vCPUs (AMD EPYC).", "r²SCAN+rVV10 relaxation of a slab, 5 runs (48 to 148 atoms): 48 to 409 s each on 16 vCPUs (AMD EPYC).", "r²SCAN+rVV10 levels of a slab (148 atoms): 149 s on 16 vCPUs (AMD EPYC)."]}